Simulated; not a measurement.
{"formula": "Cs9Fe2Se7", "space_group": "P2_13", "property": "magnetic ground state among collinear orders", "method": {"name": "r²SCAN+rVV10", "program": "dft", "known_error": "On insulators without a U in our tests, it told rightly whether a magnet has a net moment or is an antiferromagnet in 124 of 135, missed measured ordered moments by 0.4 μB on average, and gave an order to 9 of 22 that really have none. Its competing phases and elements may have used any of our builds. Put on one zero, their energies agreed within 0.13 meV per atom in nine of ten, but about one magnetic run in fifty ended in another state."}, "notes": ["The moments are spins alone, and a site's is that within a sphere whose radius is about 0.4 of its atom's shortest bond.", "A label such as Fe1 counts that element's sites, in the structure's order.", "Without a U, the gap in r²SCAN+rVV10 of a compound with moments on an open d shell can be several times too narrow."], "caution": "Some of these results are doubtful; see the notes after them.", "structure": {"cell": {"a": 14.044}, "sites": [["Cs", "4a", 0.0103, 0.0103, 0.0103], ["Cs", "4a", 0.1944, 0.1944, 0.1944], ["Cs", "4a", 0.8251, 0.8251, 0.8251], ["Cs", "12b", 0.0414, 0.7934, 0.5758], ["Cs", "12b", 0.0449, 0.7502, 0.0846], ["Fe", "4a", 0.3527, 0.3527, 0.3527], ["Fe", "4a", 0.6738, 0.6738, 0.6738], ["Se", "4a", 0.4541, 0.4541, 0.4541], ["Se", "12b", 0.0605, 0.7011, 0.3306], ["Se", "12b", 0.0811, 0.8065, 0.8376]], "relaxed_in": "r²SCAN+rVV10", "starting_structure": "a calculated one from the Materials Project"}, "values": {"magnetic_order": "antiferromagnetic", "kind_of_order_is_decided_in_this_method": false, "net_moment_μB_per_formula_unit": 0.0, "site_moments_μB": {"Fe1": [3.67, -3.67], "Fe2": [3.29, -3.29], "Se1": [0.11, -0.11], "Se2": [0.06, -0.06], "Se3": [0.12, -0.12]}, "list_of_orders": [{"order": "the ground state's order (spins opposed in 1/3 of the Fe1–Fe2 pairs at 7.12 Å)", "energy_meV_per_magnetic_atom": -1.7}, {"order": "spins opposed in 5/12 of the Fe1–Fe2 pairs at 7.12 Å", "energy_meV_per_magnetic_atom": -1.3}, {"order": "spins opposed in 2/3 of the Fe1–Fe2 pairs at 7.12 Å", "energy_meV_per_magnetic_atom": -1.2}, {"order": "spins opposed in 7/12 of the Fe1–Fe2 pairs at 7.12 Å", "energy_meV_per_magnetic_atom": -1.1}, {"order": "spins opposed in all of the Fe1–Fe2 pairs at 7.12 Å", "energy_meV_per_magnetic_atom": 0.0}, {"order": "parallel spins", "energy_meV_per_magnetic_atom": 0}]}, "ground_state": {"method": "r²SCAN+rVV10", "program": "dft", "energy_above_hull_meV_per_atom": 0}, "notes_on_the_results": {"notes": ["By their coarse meshes of k-points, the list's energies can be several meV off.", "The magnetic order is undecided, since the lowest states are too close to rank with confidence. One of them has a net moment of 2.5 μB per formula unit, and the values are for another. Spins are opposed in 1/3 of the Fe1–Fe2 pairs at 7.12 Å and in half at 7.82 Å. The spins form alternating (100) layers, 2.5 to 4.5 Å apart. With its spins parallel, the net moment is 9.00 μB per formula unit, which counts the spin outside the spheres too. The spins lie 7.1 Å or more apart and hardly couple, so they would be paramagnetic at all but the lowest temperatures.", "This is the lowest state found from 11 collinear starts. The list's distances and energies, per Fe, are from rougher runs with fewer k-points, on the structure relaxed from parallel spins. With the full k-points, and relaxed only where that promised a gain, this state lies 1.5 meV per Fe below parallel spins. Relaxing this order promised next to no gain, so its structure is the one to which the parallel start relaxed. The list leaves out further states, from −0.9 up."]}}